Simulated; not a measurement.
{"film": "amorphous GeO₂", "guest": "Cs", "charge": "+1", "method": "Plane-wave PAW DFT in our DFT code, at Γ, in fixed periodic cells with one added atom of the guest. Many starts were proposed by a learned potential, and r²SCAN found every structure here, with a cutoff of 330 eV, coarse grids and a held total spin. Energies are single points at those structures, with a free spin and the program's search for lower electronic states, in r²SCAN, r²SCAN+rVV10 and PBEsol at 570 eV, and in HSE06 and DD-PBE0 at 510 eV. (The cutoffs are smooth, and the program's warnings quote their upper ends, 10% higher.) Another method may prefer another site, spin or path than r²SCAN's. DD-PBE0 is PBE0 with 1/ε∞ of exact exchange, here 0.4. A full shell with a wide gap was tested for a magnetic state only in r²SCAN. There is no spin–orbit coupling, and no thermal or zero-point term. A cell's highest filled and lowest empty Kohn–Sham levels are given where they lie at the guest, shifted for its images, which can put them outside the gap.", "cells": "The film is modelled by 6 periodic cells, with no surface, which were chosen from 11 for a low energy and a wide gap. First the learned potential PET-MAD-S 1.6 quenched them from the melt at a median rate of about 60 K/ps, with springs to keep hot anions from pairing. r²SCAN, in an earlier build of our DFT code, then aged each by keeping whichever of over 100 local disturbances lowered it, and r²SCAN+rVV10 relaxed it to zero stress. This record uses 2 of them.", "check_against_measurements": "This film and charge haven't been checked. In the method's main check, which it missed, singly charged ions' barriers in SiO₂ and As₂Se₃ were about a quarter too low. Six looser comparisons were from 56% too low to 31% too high, and four disputed or doubtful measurements were missed by factors of 2 to 9.", "known_errors": "Cells' barriers scatter by a median 21% of their mean. A missed chain leaves a barrier too high, and a missed site too low. Searched twice as hard from another seed, 11 barriers under 2.8 eV moved by a mean of 7% (37% at worst). Higher ones are usually too high: 11 moved by a mean of 12% (39% at worst), mostly downwards. The RPA, at r²SCAN's structures, differed from 113 full shells' barriers by a mean of 4%, and VASP's r²SCAN from 14 barriers by 1%. In cells four times as large, 9 barriers at charge +1 moved by a mean of 1.4%, and 3 other saddles weren't found again. Real films have rarer and deeper traps, and other defects, than a few small cells do.", "film_alone": {"atoms_in_a_cell": {"Ge": 36, "O": 72}, "density_g_per_cm3": 3.45, "r²SCAN_permittivity_at_Γ_as_a_median_of_three_cells": {"static": 5.12, "optical": 2.5}, "gap_at_Γ_eV": {"r²SCAN": 4.08, "r²SCAN+rVV10": 4.04, "PBEsol": 3.39, "HSE06": 5.33, "DD-PBE0": 7.73}}, "definitions": "A cell's barrier is the highest top on the lowest chain of hops found that takes the guest from its lowest site to a site at least 10 Å away, and counts from the lowest site. The search, in r²SCAN, pulled the guest from the low sites in many directions, ran elastic bands between some of them, converged the saddles that mattered, and relaxed to both sides of each. The other methods were run only at the first site and r²SCAN's one or two highest tops, so they can miss their own highest. It's that atom's own barrier, with no field and no other defect. The charge is the whole cell's, and the barrier has no correction for its images. The film's strain energy is that of its atoms as they stand, with the guest taken away, over the untouched film. Its lasting change compares the last site with the first, each emptied and relaxed. Two of the film's atoms count as bonded up to 0.33 Å over their covalent radii's sum, unless both are Si, Ge, B or P and they share two or more N, O or C neighbours. A bond is listed as broken or made only if their distance also changes by over 0.5 Å, and a metal's contacts with metals, Si or Ge aren't listed.", "this_charge's_mean_energy_over_the_stablest_at_mid-gap_eV": {"r²SCAN": 0.0, "HSE06": 0.0}, "mean_barrier_eV": {"r²SCAN": 1.43, "r²SCAN+rVV10": 1.38, "PBEsol": 1.2, "HSE06": 1.51, "DD-PBE0": 1.47}, "methods_spread_percent_of_r²SCAN's": 22, "methods_agree_on_the_cells'_order": true, "rates": {"about": "log₁₀ of the rate a second of such a move, from each method's mean barrier, with an assumed prefactor of 10¹³ a second, no field, and the film and the charge unchanged. An error of 0.2 eV is 1.5 powers of ten at 400 °C.", "100 °C": {"r²SCAN": -6.3, "r²SCAN+rVV10": -5.6, "PBEsol": -3.2, "HSE06": -7.4, "DD-PBE0": -6.9, "r²SCAN's_slowest_and_fastest_cells": [-9.2, -3.4]}, "400 °C": {"r²SCAN": 2.3, "r²SCAN+rVV10": 2.7, "PBEsol": 4.0, "HSE06": 1.7, "DD-PBE0": 2.0, "r²SCAN's_slowest_and_fastest_cells": [0.7, 3.9]}}, "by_cell": {"cell 1": {"search": "97 pulls and 1 bands met 9 sites and 4 converged saddles, in 2,642 force calls, until nothing was left to try.", "barrier_eV": {"r²SCAN": 1.22, "r²SCAN+rVV10": 1.18, "PBEsol": 0.99, "HSE06": 1.29, "DD-PBE0": 1.3}, "r²SCAN": {"lowest_site": {"film's_bonds_changed": "none", "neighbours_Å": "O 3.01, O 3.11, O 3.16, O 3.25, O 3.27, O 3.36, O 3.41, O 3.49, O 3.62, O 3.70", "guest's_Bader_charge_e": 0.93, "cell's_moment_μB": 0, "film's_strain_energy_eV": 0.21, "atoms_within_3.6_Å_of_the_guest_xyz": "O -2.04 -0.53 -2.16; O 1.46 2.41 1.30; O 3.06 -0.78 -0.14; O 0.30 -0.65 3.17; O -3.03 -0.74 0.97; O -2.12 2.14 -1.49; O -1.18 2.62 1.84; O -1.76 -3.01 -0.19"}, "highest_top": {"distance_from_the_lowest_site_Å": 6.2, "film's_bonds_changed_since_then": "none", "neighbours_Å": "O 2.79, O 2.88, O 2.90, O 2.99, O 3.02, O 3.17, O 3.27", "guest's_Bader_charge_e": 0.91, "cell's_moment_μB": 0, "film's_strain_energy_eV": 0.92, "atoms_within_3.6_Å_of_the_guest_xyz": "O -0.57 2.46 -1.18; O 2.19 -0.31 1.84; O 2.80 0.05 -0.77; O -0.75 -2.83 0.58; O -2.85 -0.91 0.37; O -2.46 0.47 -1.94; O 1.90 -2.66 -0.16"}, "hops": [{"top_eV": 1.12, "neighbours_at_the_top_Å": "O 2.82, O 2.85, O 2.93, O 3.06, O 3.09, O 3.11, O 3.21, O 3.35, O 3.51", "next_site_eV": 0.77, "neighbours_there_Å": "O 2.86, O 2.90, O 3.09, O 3.15, O 3.16, O 3.17, O 3.40, O 3.59, O 3.60, O 3.61", "guest_moves_Å": 5.4, "film's_largest_move_Å": 0.4}, {"top_eV": 1.22, "neighbours_at_the_top_Å": "O 2.79, O 2.88, O 2.90, O 2.99, O 3.02, O 3.17, O 3.27", "next_site_eV": 0.01, "neighbours_there_Å": "O 3.14, O 3.26, O 3.34, O 3.41, O 3.60", "guest_moves_Å": 6.6, "film's_largest_move_Å": 0.4}, {"top_eV": 0.81, "neighbours_at_the_top_Å": "O 2.81, O 2.89, O 3.05, O 3.13, O 3.18, O 3.34", "next_site_eV": 0.58, "neighbours_there_Å": "O 2.89, O 3.08, O 3.14, O 3.15, O 3.19, O 3.21, O 3.34, O 3.45, O 3.49, O 3.66", "guest_moves_Å": 5.9, "film's_largest_move_Å": 0.2}], "film's_bonds_changed_at_the_end": "none", "lasting_change_in_the_film_eV": 0.0}}, "cell 2": {"search": "170 pulls and 0 bands met 8 sites and 5 converged saddles, in 5,053 force calls, of which the last 3,713 gained little or nothing.", "barrier_eV": {"r²SCAN": 1.64, "r²SCAN+rVV10": 1.57, "PBEsol": 1.4, "HSE06": 1.74, "DD-PBE0": 1.65}, "r²SCAN": {"lowest_site": {"film's_bonds_changed": "none", "neighbours_Å": "O 3.11, O 3.30, O 3.40, O 3.40, O 3.43, O 3.62, O 3.67", "guest's_Bader_charge_e": 0.94, "cell's_moment_μB": 0, "film's_strain_energy_eV": 0.17, "atoms_within_3.6_Å_of_the_guest_xyz": "O 1.89 2.35 0.78; O -0.43 -2.51 2.10; O -3.32 0.01 0.69; O -2.10 -2.16 -1.56; O 0.54 -2.42 -2.38"}, "highest_top": {"distance_from_the_lowest_site_Å": 5.6, "film's_bonds_changed_since_then": "none", "neighbours_Å": "O 2.78, O 2.87, O 2.91, O 2.92, O 2.93, O 3.10, O 3.35, O 3.58", "guest's_Bader_charge_e": 0.9, "cell's_moment_μB": 0, "film's_strain_energy_eV": 0.83, "atoms_within_3.6_Å_of_the_guest_xyz": "O -2.16 -1.14 -1.33; O 1.16 2.59 0.44; O -1.50 -2.15 1.27; O 2.14 1.08 -1.68; O 2.51 0.36 1.48; O 0.61 -1.21 2.79; O -2.08 1.52 -2.14; Ge -2.17 -2.56 -0.30; Ge 1.65 2.75 -1.24; Ge 2.34 2.08 1.66; O 0.14 0.37 -3.56"}, "hops": [{"top_eV": 1.64, "neighbours_at_the_top_Å": "O 2.78, O 2.87, O 2.91, O 2.92, O 2.93, O 3.10, O 3.35, O 3.58", "next_site_eV": 0.04, "neighbours_there_Å": "O 3.02, O 3.23, O 3.24, O 3.53, O 3.54, O 3.54, O 3.59", "guest_moves_Å": 10.2, "film's_largest_move_Å": 0.3, "lesser_sites_passed": 2}], "film's_bonds_changed_at_the_end": "none", "lasting_change_in_the_film_eV": 0.0}}}, "run_times": ["further relaxations at one charge, in r²SCAN at the searches' cutoff, in our DFT code, 2 runs (109 atoms): 44 to 49 s each on one H100.", "a stretch of the search for hops, in r²SCAN at the searches' cutoff, in our DFT code, 2 runs (109 atoms): 267 to 534 s each on one H100.", "single points in r²SCAN, with the search for lower states, in our DFT code, 4 runs (108 to 109 atoms): 137 to 397 s each on 8 vCPUs (AMD EPYC 9755).", "single points in r²SCAN, then r²SCAN+rVV10, then PBEsol, with the search for lower states, in our DFT code, 5 runs (109 atoms): 80 to 117 s each on 8 vCPUs (AMD EPYC 9755).", "single points in HSE06, then DD-PBE0, with the search for lower states, in our DFT code, 5 runs (109 atoms): 15 to 18 s each on one H100.", "relaxations of the film with the guest taken out, in r²SCAN at the searches' cutoff, in our DFT code, 2 runs (108 atoms): 157 to 207 s each on 4 vCPUs (AMD EPYC 9755)."]}